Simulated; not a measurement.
{"film": "amorphous In–Ta oxide (In:Ta = 5:1)", "defect": "one added H", "series": "Added H atoms in amorphous In–Ta oxide (In:Ta = 5:1), from site to site", "method": "Plane-wave PAW DFT in our DFT code, at the one k-point (¼, ¼, ¼) and at the film's own fixed lattice. r²SCAN found the structures, with the middle of a smooth cutoff at 330 eV in the searches and then at 540 eV. HSE06, DD-PBE0 and HISS are single points at those structures, at 510 eV. DD-PBE0 has 1/ε∞ = 0.243 of exact exchange, by the film's calculated ε∞, and HISS is a double range-separated hybrid. An even number of electrons was relaxed without spin, and then tested for a lower magnetic state in r²SCAN, but in the hybrids' single points only at saddles with a narrow gap, and where Ta has about a fifth or more of r²SCAN's highest filled level. \"HSE06, relaxed\" is no single point, but has each structure converged again in HSE06. At each charge DFT relaxed starting structures about the site, and for a full shell that stayed there a learned potential proposed more. The lowest form at the site was taken, which needn't be the lowest in the cell. Where hops were searched, it then settled, step by step, into any lower minimum that it reaches with its electrons kept, either over less than 0.2 eV or, if that minimum is no hop away, by a way no higher than its lowest hop. Values are for the settled form unless they say otherwise. No search was made for single electrons on one or two Ta ions, which r²SCAN may not hold. H was searched throughout one sphere, of radius 3.5 Å about an O, so its forms lie at different places. At +1 it's a hydroxyl. At −1 it was searched as H⁻ on metal, and separately as a hydroxyl beside two electrons that metals trap within 4.2 Å of the H, and a level takes the lower of those in each method unless it says otherwise. That second search mostly began by drawing two metals together as the O between them made way, or by making room for a lone pair on any Sn, Sb or Ge. It had no learned potential, hops or settling, so how fast its form arises is unknown, and charge 0 wasn't started from it. A formation energy has the Fermi level at the conduction edge, counts O from ½O₂ and H from ½H₂ at rest, and has Kumagai and Oba's correction for a charge's images. A level (q/q′) is the Fermi level at which those charges tie. Levels are counted from the same method's conduction edge in the perfect cell, with its atoms at rest, so a negative one is in the gap and a positive one in the band. That edge is at Γ, from a 2×2×2 mesh. Electrons that spread over more than a quarter of the atoms are the band's, and give no value. Atoms' shares and charges, lengths and harmonic wavenumbers are r²SCAN's. A free energy adds the ideal gas and three modes for each atom that comes or goes, and no other change in the film's vibrations or edges. To see whether the glass itself had relaxed, each full shell's form was undone, with any missing O put back in the best of up to 25 holes. A form one hop away wasn't, and may include such a gain. It's the end of one of the lowest few hops, and others may end lower. A metal counts as bonded to O and to H within 2.65 and 2.45 Å for In and 2.6 and 2.3 Å for Ta. A bond to O is broken or made if it passes that by 0.15 Å on both sides. Coordinates are in Å from the O, the vacant site, the H or the middle of two H.", "film's_making": "The film is modelled by 6 cubic and periodic cells of 160 atoms, with no surface and no hydrogen of their own. They're fully oxidised (In at +3, Ta at +5), so no cation dopes them, and they have no carriers. A learned potential cooled each from a melt, at 30 K/ps from 1,900 to 700 K, at no pressure. Its cations began mixed at random, and cells so small can't show whether they would separate. r²SCAN relaxed the cells to zero pressure, though a cube keeps a shear stress, mostly of 1 to 2 GPa, and aged them: it put a vacancy (neutral, and +2) or a proton at each O, or a hydride beside each metal atom, relaxed, undid that and relaxed again, and kept forms that were over 0.04 eV lower with no O–O or metal–metal bond. A wider search can still find lower ones. A sputtered or ALD film isn't made so, and its structure may differ.", "known_errors": "A random sample of defects was repeated, across some tens of amorphous oxides of In or Sn with various other cations. At the same structures, 34 r²SCAN levels differed in VASP by 0.03 eV, and 70 formation energies by 0.05 (root mean squares; 2 and 4% of the gap). From each method's conduction edge, 136 levels lay on average 0.53 eV higher in r²SCAN than in the RPA with G₀W₀'s edge, and 0.38 higher in HSE06 (20 and 14% of G₀W₀'s gap). DD-PBE0's and HISS's differed from the RPA's by 2 and 4% of it (root mean squares), though their gaps are 19 and 23% wider. None of those was a one-electron level, or that of a hydroxyl's own search. At 16 sites in ten oxides with other cations than In, Ga and Zn, about 50% more starts were added to r²SCAN's search for a hydroxyl at −1. Fourteen kept their energy within 0.05 eV. One came out 0.09 eV higher, and one 0.74 lower, which lowers its level by about a third of r²SCAN's gap. The following tests are of the same methods in amorphous In–Ga–Zn oxides. At 34 sites r²SCAN's search was repeated with twice the effort and another seed. Of their 60 forms, 49 kept their energy within 0.05 eV. Seven came out lower, by up to 0.4 eV (about 30% of r²SCAN's gap), and four higher, by up to 0.75. Forms in five compositions were relaxed again in cells eight times as large, in r²SCAN at the lower cutoff and with no new search. Some bare vacancies then gave their electrons to the band, and fell by 0.4 to 1.5 eV (30% of r²SCAN's gap or more), so the small cell can hold forms that a film wouldn't. They were all three neutral ones whose filled level lay within 0.3 eV of the conduction edge, three of 13 from there to 0.7, and seven of nine at +1 within 0.6, but none of 13 deeper forms. With electrons kept at the defect, 39 levels moved by 0.05 eV (root mean square; 4% of that gap), and 81 formation energies by 0.06, but 20 others, in which more than five atoms move over 0.5 Å, by 0.18 (15%). Those tests were made before the hydroxyl was searched at −1. With about twice the starts its energy stayed within 0.05 eV at 17 of 24 sites, fell at six, by up to 0.3 eV (about 25% of r²SCAN's gap), and rose at one, by 0.4. A site then also starts from the whole cell's other minima, which lowered about one in eight, by a median of 0.3 eV and up to 1.2. Others may be missed by as much. In cells eight times as large, 20 forms with two electrons trapped beside one H were relaxed again too. Five of the nine whose filled level lay over r²SCAN's conduction edge or within 0.3 eV of it gave them to the band, but none of 11 deeper ones. With their electrons kept, their levels moved by 0.05 eV (root mean square; 3% of r²SCAN's gap). With the hydroxyl, 13 r²SCAN levels differed in VASP by 0.02 eV (2% of the gap), and 11 lay on average 0.57 eV over the RPA's, HSE06's 0.36 over, DD-PBE0's 0.04 under and HISS's 0.06 over (19, 12, 1 and 2% of G₀W₀'s gap). The correction for images puts its whole charge at the H, which by a model of two point charges lowers its level by about 0.02 eV.", "lab_check": "Nothing that this method gives for defects in this film has been checked against measurements. Against six measured amorphous oxides with Sn or Mg, HSE06's gaps were on average 31% too narrow, and HISS's and DD-PBE0's 12 and 15% off (root mean squares). What follows is of the same method in oxides of In, Ga and Zn alone. We found no measured thermodynamic level or formation energy of this defect in an amorphous film, so those and their trends with composition are unchecked. r²SCAN and HSE06 make H a shallow donor in crystalline ZnO, In₂O₃ and β-Ga₂O₃, as H or muonium is observed to be, while DD-PBE0 and HISS put its (+1/−1) level 0.3 eV under β-Ga₂O₃'s conduction edge. In dense amorphous InGaZnO₄ each method makes the lowest H⁺ stabler than the lowest H⁻ up to the conduction edge, in all eight cells, and in HSE06 no neutral atom was stable at any of 58 sites, as measured carriers and muons imply. A hydroxyl beside two trapped electrons, which was searched after that check, is stabler than the cell's lowest H⁺ at the edge in one of them in DD-PBE0 and HISS, and in none in r²SCAN or HSE06. With no bar set, H⁻'s filled level there (at the 50 or so sites where it stood out from the valence band) was on average 27% shallower in HSE06 than a measured state that grows with H but may be OH's, and 3 to 6% deeper in HISS and DD-PBE0. Five of hydrogen's harmonic wavenumbers in crystalline ZnO and In₂O₃ were 5.3% from measured ones in r²SCAN (root mean square, with the stretches' anharmonicity taken out), which just misses our bar of 5%. HSE06's gap of amorphous InGaZnO₄ is 21% under measured ones, and DD-PBE0's and HISS's are 8 to 9% over.", "cell": {"atoms": "In50 Ta10 O100", "side_Å": 12.72, "film's_density_g/cm³": 7.25}, "site": "cell 6, site 86, an O that was chosen at random, apart from its cell's others", "cell's_gap_eV": {"r²SCAN": 1.64, "HSE06": 2.59, "DD-PBE0": 3.23, "HISS": 3.5, "HSE06, relaxed": 2.67}, "calculated_static_permittivity_in_the_correction": 18.8, "charges": [{"charge": "+1", "starting_structures": "56, of which 14 went to another place or bonding", "hydrogen_is": "a hydroxyl", "hydrogen": [{"nearest_O_Å": 0.973, "next_O_Å": 2.0, "between_those_O_Å": 2.65, "nearest_O's_metals": "In at 2.21 Å (5 O), In at 2.22 Å (6 O), In at 2.34 Å (5 O)", "Bader_charge_e": 0.59}], "from_the_chosen_site_Å": 2.74, "film's_change": {"furthest_move": "In by 1.33 Å", "move_over_0.5_Å": "1 In", "bonds_broken": "3 In–O", "bonds_made": "3 In–O"}, "atoms_within_3.5_Å_xyz": "H 0.00 0.00 0.00; O -0.31 0.92 0.10; O 1.82 -0.57 0.60; In 1.19 1.20 1.87; O -1.81 -1.00 1.49; O -0.03 -2.05 -1.61; In -0.09 1.86 -1.89; In -1.17 -2.44 0.10; O 1.75 0.51 -2.04; In -2.12 1.19 1.33; Ta 2.99 -0.21 -0.86; O -0.19 0.29 3.14; O 0.46 -2.76 1.55; O -1.82 0.77 -2.73; O -2.94 -1.35 -1.24", "H's_wavenumbers_cm⁻¹": [3609, 941, 763], "formation_energy_eV": {"r²SCAN": -0.55, "HSE06": -0.42, "DD-PBE0": -0.12, "HISS": -0.08, "HSE06, relaxed": -0.37}, "of_which_the_images'_correction_in_r²SCAN_eV": 0.07, "a_lower_form_one_hop_away": {"hop": "the proton moves to another O", "barrier_in_r²SCAN_eV": 0.8, "formation_energy_eV": {"r²SCAN": -0.88, "HSE06": -0.78, "DD-PBE0": -0.48, "HISS": -0.46, "HSE06, relaxed": -0.73}}, "to_add_for_a_free_energy_eV": {"for its H, against 0.05 bar of H₂": {"100 °C": 0.45, "250 °C": 0.57}}}, {"charge": "0", "searched_without": "any start from the hydroxyl beside trapped electrons, which with one electron may be a form too, and the lowest", "starting_structures": "2, of which 2 gave electrons to the conduction band", "no_form": "r²SCAN found none here, and the hybrids weren't tried."}, {"charge": "−1", "searched_as": "H⁻ on metal", "starting_structures": "45, of which 8 went to another place or bonding and 10 gave electrons to the conduction band", "hydrogen_is": "H on metal", "hydrogen": [{"nearest_O_Å": 2.327, "its_metals": "In at 1.73 Å (5 O), Ta at 1.96 Å (4 O)", "Bader_charge_e": -0.46}], "from_the_chosen_site_Å": 2.39, "film's_change": {"furthest_move": "O by 1.46 Å", "move_over_0.5_Å": "2 O", "bonds_broken": "2 In–O and 1 Ta–O", "bonds_made": "3 In–O"}, "atoms_within_3.5_Å_xyz": "H 0.00 0.00 0.00; In -0.94 -1.01 -1.04; Ta 0.43 1.74 0.78; O -0.55 0.88 2.08; O 2.13 1.02 0.15; O 0.92 -1.80 1.40; O 0.10 0.77 -2.47; O -0.87 2.43 -0.35; O 1.23 -1.58 -1.70; O -2.71 -0.44 0.12; In 2.44 -1.43 -0.01; In 0.34 -0.88 3.23; In -2.70 0.38 1.98; O -1.48 -3.03 -0.67", "H's_wavenumbers_cm⁻¹": [1996, 845, 723], "highest_filled_Kohn–Sham_level_with_over_8%_on_H,_where_near_or_over_the_valence_edge_eV": {"r²SCAN": -1.44, "HSE06": -2.31, "DD-PBE0": -2.95, "HISS": -3.17, "HSE06, relaxed": -2.38}, "formation_energy_eV": {"r²SCAN": 1.49, "HSE06": 1.31, "DD-PBE0": 1.02, "HISS": 0.88, "HSE06, relaxed": 1.27}, "of_which_the_images'_correction_in_r²SCAN_eV": 0.09, "to_add_for_a_free_energy_eV": {"for its H, against 0.05 bar of H₂": {"100 °C": 0.34}}}, {"charge": "−1", "searched_as": "a hydroxyl beside two trapped electrons", "starting_structures": "85, of which 39 gave electrons to the conduction band, 14 went to another place or bonding and 2 trapped their charge elsewhere in the film", "hydrogen_is": "a hydroxyl", "hydrogen": [{"nearest_O_Å": 1.012, "next_O_Å": 1.55, "between_those_O_Å": 2.56, "nearest_O's_metals": "In at 2.07 Å (6 O), In at 2.22 Å (6 O), In at 2.46 Å (5 O)", "Bader_charge_e": 0.62}], "trapped_electrons": {"of_the_highest_filled_level": "In with 4 O has 22% (and gains 0.68 e), In with 5 O has 14% (and gains 0.39 e)", "closest_of_those_metals": "In–In at 2.82 Å, against 3.83 in the perfect film"}, "from_the_chosen_site_Å": 3.23, "film's_change": {"furthest_move": "In by 1.42 Å", "move_over_0.5_Å": "2 In and 2 O", "bonds_broken": "6 In–O", "bonds_made": "4 In–O"}, "atoms_within_3.5_Å_xyz": "H 0.00 0.00 0.00; O 0.10 -0.01 -1.01; O -0.27 0.00 1.52; O -2.35 0.52 -0.55; In 2.12 0.40 -1.22; In -1.69 -1.18 -1.63; O 2.01 -1.73 0.19; In -0.91 2.21 -1.33; In -0.50 -2.04 1.78; In -2.08 1.29 1.62; O 1.26 2.42 -1.19; O -2.01 -2.37 0.12; O -1.04 2.88 0.69; O 0.25 -2.54 -1.96; In 0.79 1.00 2.99", "H's_wavenumbers_cm⁻¹": [2770, 1278, 1028], "trapped_electrons'_Kohn–Sham_level_eV": {"r²SCAN": -0.36, "HSE06": -0.85, "DD-PBE0": -1.47, "HISS": -1.31, "HSE06, relaxed": -1.04}, "formation_energy_eV": {"r²SCAN": 0.59, "HSE06": 0.32, "DD-PBE0": 0.03, "HISS": 0.05, "HSE06, relaxed": 0.26}, "of_which_the_images'_correction_in_r²SCAN_eV": 0.02, "to_add_for_a_free_energy_eV": {"for its H, against 0.05 bar of H₂": {"100 °C": 0.43}}, "relaxed_at_+1,_in_r²SCAN_at_the_lower_cutoff": {"over_the_form_given_at_+1_eV": 0.93, "film's_furthest_atom_from_its_first_place_Å": 1.3}}], "level_(+1/−1)_from_the_conduction_edge_eV": {"r²SCAN": 0.57, "HSE06": 0.37, "DD-PBE0": 0.08, "HISS": 0.06, "HSE06, relaxed": 0.31}, "that_level_with_each_form_at_−1_eV": {"searched as H⁻ on metal": {"r²SCAN": 1.02, "HSE06": 0.86, "DD-PBE0": 0.57, "HISS": 0.48, "HSE06, relaxed": 0.82}, "searched as a hydroxyl beside two trapped electrons": {"r²SCAN": 0.57, "HSE06": 0.37, "DD-PBE0": 0.08, "HISS": 0.06, "HSE06, relaxed": 0.31}}, "that_level_with_the_lower_forms_one_hop_away_eV": {"r²SCAN": 0.73, "HSE06": 0.55, "DD-PBE0": 0.26, "HISS": 0.26, "HSE06, relaxed": 0.5}, "stable_charge_at_the_conduction_edge,_before_any_hop": {"r²SCAN": "+1", "HSE06": "+1", "DD-PBE0": "+1", "HISS": "+1", "HSE06, relaxed": "+1"}, "those_methods_agree_on_it": true, "notes": ["In the first form at −1, the film doesn't go back once the defect is undone, but in r²SCAN stays 0.40 eV over where it began.", "In the second form at −1, the film doesn't go back once the defect is undone, but in r²SCAN stays 0.16 eV over where it began."], "note_on_the_runs": "A run of rough relaxations has up to four, with the time of all and the steps of the longest.", "run_times": ["rough r²SCAN relaxations of a search, in our DFT code, 56 runs (160 to 161 atoms): 114 to 2,919 s each on 4 vCPUs (AMD EPYC, AMD EPYC 9755, Intel Xeon).", "relaxations with a learned potential, and not DFT, 2 runs (161 atoms): 8 s each on one shared H100.", "r²SCAN relaxation and single point, in our DFT code, 6 runs (160 to 161 atoms): 322 to 658 s each on 8 vCPUs (AMD EPYC, AMD EPYC 9755, Intel Xeon).", "single points in HSE06, DD-PBE0, HISS, with the search for lower states, in our DFT code, 4 runs (160 to 161 atoms): 43 to 55 s each on one H100.", "HSE06 relaxation and single point, in our DFT code, 4 runs (160 to 161 atoms): 24 to 34 s each on one H100.", "r²SCAN force constants by finite differences, in our DFT code, 3 runs (161 atoms): 269 to 475 s each on 8 vCPUs (AMD EPYC, AMD EPYC 9755).", "the molecule H₂ in each method, in our DFT code (2 atoms): 69 s on one H200.", "single points in r²SCAN, HSE06, DD-PBE0, HISS, with the search for lower states, in our DFT code (160 atoms): 132 s on one H100.", "single points in HSE06, with the search for lower states, in our DFT code (160 atoms): 41 s on one H100."]}